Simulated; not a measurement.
{"formula": "YCoGa", "space_group": "Pnma", "property": "electric field gradients and quadrupole couplings", "method": {"name": "r²SCAN", "program": "dft", "known_error": "In our tests on 74 crystals, none a known magnet or with a U, 83 quadrupole couplings lay typically 10% from the measured ones, but small ones can be far off, and in four salts with nearly degenerate d orbitals Fe's Mössbauer splittings were mostly 1.6 to 3 times too large."}, "notes": ["The gradients are for atoms at rest. Vzz is the tensor's principal value of largest size. A coupling is the size of eQVzz/h, for the isotope's tabulated quadrupole moment Q (Stone, IAEA, INDC(NDS)-0833, 2021).", "The gradients are those of the magnetic state, whose order, uneven filling of the orbitals or slight distortion can give a site a gradient or an asymmetry that the structure's symmetry forbids. Where it makes a site's atoms differ, the largest is given. An NQR line leaves out the hyperfine field of that order, which would split it.", "The remaining notes are on the crystal's structure and ground state.", "r²SCAN puts the magnetic metals Cr, Fe and Co too low in energy beside many of their compounds, so one that has been made can seem unstable, most of all where that element is among its competing phases.", "A non-collinear magnetic order, of which none was calculated, may be lower.", "r²SCAN can give a metal moments that are too large, or that the real one lacks, and can choose the wrong order."], "caution": "Some of these results are doubtful; see the notes after them.", "values": {"sites": {"Y": {"Vzz_1e21_V_per_m2": 4.98, "asymmetry": 0.72}, "Co": {"Vzz_1e21_V_per_m2": 2.58, "asymmetry": 0.6, "isotope": "59Co", "quadrupole_coupling_size_MHz": 26.2, "highest_NQR_line_MHz": 5.4}, "Ga": {"Vzz_1e21_V_per_m2": 4.66, "asymmetry": 0.14, "Vzz_axis": "at 63° to its shortest bond (to Co)", "isotope": "69Ga", "quadrupole_coupling_size_MHz": 19.3, "highest_NQR_line_MHz": 9.66}}}, "structure": {"cell": {"a": 7.214, "b": 4.419, "c": 6.848}, "sites": [["Y", "4c", 0.0207, 0.25, 0.1954], ["Co", "4c", 0.3447, 0.25, 0.9284], ["Ga", "4c", 0.1937, 0.25, 0.6041]], "relaxed_in": "r²SCAN", "starting_structure": "a calculated one from the Materials Project"}, "ground_state": {"method": "r²SCAN", "program": "dft", "energy_above_hull_meV_per_atom": 52, "magnetic_order": "antiferromagnetic"}, "notes_on_the_results": {"notes": ["Among the atoms of Ga, Vzz lies along 2 different directions.", "By Löwdin's projections, Ga's p orbital along the axis of Vzz holds 0.86 electrons, and the two across it 0.91 each on average. These counts move charge from anions to cations, so they compare only between sites with like neighbours, and to about 0.03 electron. In our tests an imbalance of under 0.2 electron followed the gradient poorly.", "At Y and Co, a coarser mesh of k-points may change the gradient by up to a quarter, or by 0.04 × 10²¹ V/m² where it is small.", "The remaining notes are on the crystal's structure and ground state.", "Learned potentials relaxed some other structures of this formula and put them higher, and DFT didn't calculate them, so one may still be lower."]}, "run_times": {"this_property": ["r²SCAN single point with electric field gradients, 2 runs (12 atoms, spin-polarised): 69 s (400 k-points) and 2.2 min (882 k-points) on 16 vCPUs (AMD EPYC).", "r²SCAN single point (12 atoms, 400 k-points, spin-polarised): 74 s on 16 vCPUs (AMD EPYC).", "Together these used 73 vCPU-minutes."]}}